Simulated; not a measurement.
{"formula": "MgZnAl4", "space_group": "Pmmm", "property": "relaxed structure and formation energy", "method": {"name": "r²SCAN", "program": "dft", "known_error": "On alloys and other crystals with few anions or none in our tests, it missed measured formation enthalpies by 0.05 eV per atom and volumes by 1.5% on average. Its competing phases and elements may have used any of our builds. Put on one zero, their energies agreed within 0.13 meV per atom in nine of ten, but about one magnetic run in fifty ended in another state."}, "notes": ["The hull is built from a list of measured and predicted phases of these elements, in the same method. Most of those were relaxed by a learned potential and then loosely by DFT, which in a few left the potential's cell as it was.", "The states at the Fermi level are averaged over about 0.1 eV.", "A label such as Al1 counts that element's sites, in the structure's order.", "The formation energy is relative to hcp Mg, hcp Zn and fcc Al.", "Our list of phases has no other structure of this formula, so none was compared."], "structure": {"cell": {"a": 2.913, "b": 3.987, "c": 8.655}, "sites": [["Mg", "1a", 0, 0, 0], ["Zn", "1h", 0.5, 0.5, 0.5], ["Al", "2q", 0, 0, 0.341], ["Al", "2t", 0.5, 0.5, 0.1837]], "relaxed_in": "r²SCAN", "before_relaxation": {"source": "a calculated one from the Alexandria database", "space_group": "Pmmm", "cell": {"a": 2.789, "b": 4.294, "c": 8.685}, "sites": [["Mg", "1a", 0, 0, 0], ["Zn", "1h", 0.5, 0.5, 0.5], ["Al", "2q", 0, 0, 0.3384], ["Al", "2t", 0.5, 0.5, 0.1789]]}}, "values": {"formation_energy_eV_per_atom": 0.038, "energy_above_hull_meV_per_atom": 83, "cohesive_energy_eV_per_atom": 2.89, "band_gap_eV": 0.0, "states_at_fermi_level_per_eV_per_atom": 0.37, "unenhanced_sommerfeld_coefficient_mJ_per_K2_per_mol_of_atoms": 0.88, "density_g_per_cm3": 3.26, "volume_Å3_per_atom": 16.75, "magnetic_order": "none", "dimensions_of_bonding": 3, "is_polar": false, "nearest_neighbours_Å": {"Zn–Al": 2.74, "Al–Al": 2.75, "Mg–Mg": 2.91}, "neighbours": {"Mg": "2 Mg at 2.91 Å and 10 Al (8 at 2.94 and 2 at 2.95 Å) [cuboctahedron]", "Zn": "10 Al (2 at 2.74 and 8 at 2.83 Å) and 2 Zn at 2.91 Å [cuboctahedron]", "Al1": "7 Al (1 at 2.75, 4 at 2.82 and 2 at 2.91 Å), 4 Zn at 2.83 Å and 1 Mg at 2.95 Å [cuboctahedron]", "Al2": "1 Zn at 2.74 Å, 7 Al (4 at 2.82, 2 at 2.91 and 1 at 3.18 Å) and 4 Mg at 2.94 Å [cuboctahedron]"}, "lowest_mixture_of_other_formulas": [{"formula": "Al", "share_of_atoms": 0.5}, {"formula": "MgAl2", "space_group": "P6_3/mmc", "share_of_atoms": 0.25, "formation_energy_eV_per_atom": -0.012, "structure_is_from": "the Materials Project"}, {"formula": "MgZn2", "space_group": "P6_3/mmc", "share_of_atoms": 0.25, "formation_energy_eV_per_atom": -0.165, "structure_is_from": "the Materials Project"}], "energy_above_that_mixture_meV_per_atom": 83}, "notes_on_the_results": {"notes": ["DFT reaches this structure both by itself and after a learned potential has taken the relaxation's first steps. No distortion of lower symmetry was looked for, except any that an order of spins or orbitals brings, so the crystal may be unstable against one.", "No moments survive from a start with parallel spins."]}, "run_times": {"relaxation_and_ground_state": ["The learned potential PET-MAD, first guess at the structure, which DFT may not use (6 atoms): 8 s on 4 vCPUs (AMD EPYC).", "r²SCAN single point, 5 runs (6 atoms): from 8 s (324 k-points, light settings) to 17 s (864 k-points) on 4 vCPUs (Intel Xeon), summing to 65 s.", "r²SCAN relaxation, 2 runs (6 atoms): 8 s (140 k-points, 7 steps) and 25 s (378 k-points, 6 steps) on 4 vCPUs (Intel Xeon).", "r²SCAN relaxation (6 atoms, 864 k-points, 5 steps): 8 s on 16 vCPUs (Intel Xeon).", "r²SCAN single point with band energies (6 atoms, 420 k-points, bands at 373 k-points): 5 s on 16 vCPUs (Intel Xeon).", "Together these used 11 vCPU-minutes."]}}